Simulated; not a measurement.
{"material": "amorphous Si₆₀Mg₄₀ oxide", "nominal_atomic_percent": {"Mg": 15.38, "O": 61.54, "Si": 23.08}, "how_its_cells_were_made": "The learned potential PET-MAD-S 1.6 cooled 6 melts of about 100 atoms (starting temperature 3600 to 4300 K) at 80 to 94 K/ps, with its pressure corrected to DFT's, to 45% of their starting temperature, and then to 300 K in a few ps. VASP, in r²SCAN+rVV10 without spin, then relaxed each glass's atoms and volume at 0 K. Springs kept the hot anions from pairing. So fast a quench leaves more disorder than a real glass has, and the composition may really crystallise or unmix.", "cell": "Number 4 of 6. One cell's values scatter about the glass's.", "atoms_in_the_cell": {"Mg": 15, "O": 61, "Si": 23}, "structure": {"method": "A learned potential's quench, last relaxed in r²SCAN+rVV10 by our DFT code.", "cubic_cell_side_angstrom": 10.612, "positions_angstrom": {"Mg": [[3.76, 3.59, 5.48], [7.85, 7.67, 8.03], [7.01, 2.95, 5.28], [2.31, 6.87, 0.09], [5.73, 8.32, 4.05], [7.92, 0.33, 3.42], [3.37, 0.39, 7.51], [4.66, 8.31, 9.79], [8.44, 8.9, 5.68], [10.6, 5.19, 1.4], [10.1, 9.77, 8.72], [5.55, 10.0, 1.81], [5.62, 5.97, 6.4], [10.52, 3.73, 9.36], [8.05, 4.34, 10.53]], "O": [[0.31, 3.23, 0.61], [7.36, 0.22, 1.5], [5.96, 6.67, 2.74], [5.09, 2.27, 4.77], [8.08, 2.28, 3.57], [6.02, 8.38, 0.68], [1.02, 3.18, 7.99], [9.83, 8.54, 7.13], [9.62, 4.92, 5.04], [7.39, 1.15, 9.55], [0.7, 7.07, 8.82], [1.54, 3.85, 5.45], [7.88, 7.03, 5.81], [6.69, 5.87, 0.26], [7.2, 4.68, 6.19], [0.48, 10.1, 0.0], [7.71, 8.82, 3.73], [3.66, 3.27, 0.12], [0.23, 1.12, 2.17], [4.88, 0.01, 6.15], [4.19, 6.36, 10.0], [7.14, 2.82, 1.06], [5.22, 1.06, 0.51], [2.76, 0.76, 10.49], [4.58, 9.39, 8.22], [9.19, 0.69, 7.86], [1.13, 5.83, 3.76], [8.32, 7.27, 1.77], [3.28, 0.22, 4.1], [1.78, 9.69, 2.2], [9.45, 5.94, 7.41], [4.35, 1.93, 8.74], [9.68, 5.45, 10.13], [2.05, 5.21, 1.06], [1.66, 10.22, 8.37], [6.21, 6.59, 8.36], [9.04, 8.1, 9.59], [8.95, 0.08, 5.16], [2.38, 2.82, 2.27], [8.75, 4.51, 1.86], [2.84, 8.74, 10.37], [6.62, 4.24, 3.37], [4.58, 4.22, 7.14], [2.11, 8.35, 4.32], [4.65, 5.33, 4.7], [7.07, 9.28, 7.15], [4.22, 8.81, 2.76], [6.51, 2.33, 7.52], [5.89, 10.57, 3.75], [4.36, 4.64, 2.16], [8.57, 2.42, 6.46], [5.84, 4.11, 9.37], [9.66, 9.52, 2.18], [0.15, 3.53, 3.2], [0.97, 6.89, 6.09], [5.17, 7.98, 5.89], [2.9, 1.98, 6.45], [0.41, 1.48, 5.95], [8.68, 3.24, 9.01], [10.08, 7.76, 3.98], [0.4, 7.21, 0.79]], "Si": [[5.28, 3.18, 8.12], [2.88, 9.43, 3.35], [5.34, 5.21, 3.28], [9.49, 1.12, 6.24], [3.98, 1.77, 10.31], [10.13, 7.01, 10.07], [8.04, 2.01, 8.19], [0.78, 2.62, 1.99], [6.91, 1.31, 0.45], [6.75, 7.11, 1.34], [5.6, 5.72, 9.59], [8.97, 8.26, 2.89], [4.77, 0.7, 4.66], [8.51, 5.58, 6.06], [0.95, 7.27, 4.51], [3.08, 4.05, 1.41], [5.48, 9.23, 6.89], [2.02, 10.03, 9.92], [10.6, 7.13, 7.34], [0.38, 10.23, 1.65], [7.77, 3.44, 2.51], [1.43, 2.59, 6.6], [0.44, 4.5, 4.44]]}}, "density": {"method": "The volume that VASP's r²SCAN+rVV10 gave after the learned potential's quench.", "known_error": "It was 4% from the measured density (root mean square) in 45 oxide glasses and dense films.", "g_per_cm3": 2.76}, "thermal_conductivity": {"method": "Calculated by the harmonic theory of Allen and Feldman, in r²SCAN+rVV10 without spin, by our plane-wave PAW DFT code. That relaxed the cell's atoms again at its volume, to 0.003 eV/Å, and found its force constants by perturbation theory, at 500 eV and Γ. They were interpolated to 4×4×4 wavevectors, with the long-ranged forces of the Born charges. A mode's diffusivity sums its couplings to the others by the heat flux, and we gave that sum's delta function a Gaussian's standard deviation of 1.4 meV, which is four spacings of the lower half of the modes. The modes have Bose–Einstein statistics, and the structure is frozen at every temperature. Anharmonicity, the long free paths of sound waves, any electrons' heat and a film's interfaces are left out.", "known_error": "It usually reads low, and it failed its check on films. For about 55 bulk oxide glasses at room temperature, it gave a median 0.8 of the measured value, and 0.65 to 1.1 for eight in ten. About a quarter of those were measured as diffusivities, which we multiplied by our own heat capacities. For 19 oxide and nitride films the median was 0.8 too, but that range was 0.5 to 1.6, and it predicted the changes between one laboratory's films no better than assuming none. In–Zn and In–Ga–Zn oxides read 0.45 to 0.75, and no oxide of Hf or Zr could be checked. Other temperatures are nearly unchecked, and the cold values can be much lower still, as Si₃N₄'s was at 100 K.", "at_300_k_w_per_m_k": 1.05, "along_x_y_and_z_at_300_k_w_per_m_k": [1.05, 1.1, 1.01], "by_temperature_w_per_m_k": {"100 K": 0.489, "150 K": 0.713, "200 K": 0.868, "250 K": 0.975, "300 K": 1.05, "400 K": 1.15, "500 K": 1.22, "600 K": 1.25}}, "dielectric_response": {"method": "Perturbation theory in r²SCAN+rVV10 by our DFT code, on a shifted 2×2×2 mesh, with the ions' part from the harmonic modes at Γ. One soft mode can dominate that part in a cell.", "known_error": "These weren't themselves checked against measurements. In 356 oxide cells both constants were a median 2% above those of a method in VASP, whose static constant erred by about 25% against measured oxides. That one was 1.6 to 1.8 times too high for five of nine films with much La or Zr, and only 0.4 to 0.6 of the four highest measured constants, those of Nb₂O₅, SrTa₂O₆, LaLuO₃ and a bismuth borate.", "electronic_dielectric_constant": 2.51, "static_dielectric_constant": 6.15, "mean_born_charges_e": {"Mg": 2.05, "O": -1.69, "Si": 3.14}}, "run_times": ["r²SCAN+rVV10 relaxation, perturbation theory with a field and Allen–Feldman sums in our DFT code (99 atoms): 500 s on 16 vCPUs (AMD EPYC)."]}